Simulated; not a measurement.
{"material": "amorphous SiO₂/largely crystalline HfO₂ with an oxide layer of 75% Ta and 25% B", "family": "dipole layers between amorphous silica and largely crystalline hafnia", "design": {"dopant": "Ta", "codopant": "B", "share": 25}, "added_cations_1e14_per_cm2": {"B": 1.81, "Ta": 5.44}, "method": "Learned potentials made this structure. NEP89 quenched the two films, and PET-MAD relaxed them, and then, with every mass set to 25 u, melted the middle of the stack at 5000 K, held it at 3200 K for 4.5 ps, cooled it to 1400 K in 9 ps and then to 100 K, and relaxed it. r²SCAN at 500 eV (PAW, Γ point, dipole correction) then relaxed it for up to 12 steps, towards 0.12 eV/Å. Atoms tagged 0 stayed where the potentials put them, and those tagged 2 moved as one body. The undoped stacks' and crystalline oxides' values were calculated beforehand in the DFT code, with the same PAW files. A threshold shift is the vacuum step of a blank, which is the same stack with a layer of HfO₂, less this stack's.", "check_against_measurements": "This method missed its check: for six elements, differences between mean shifts were 0.32 V off, where 0.25 was allowed and predicting no change gives 0.44. That supports a large change's direction, and not its size. The other quantities are unchecked.", "limits": "There is no silicon channel, gate metal or fixed charge, and the layer was put at the interface by hand. The potentials have no explicit long-range electrostatics. PET-MAD's energies favour large dipoles more than r²SCAN's do, so it probably exaggerates differences between layers. The slab's free faces can set its gap. The melt's height is fixed by an assumed volume for each oxide, which the added thickness mostly repeats.", "note": "This is one small glass. Its step scatters from glass to glass by 0.6 to 1.2 V, depending on the layer, so only the mean of many is a prediction. A state's shares are as the DFT code divides it among the atoms, and another division would give other shares.", "zero_of_the_shifts": "The blank only adds HfO₂ to HfO₂, which should shift nothing, yet its vacuum step lies 0.26 ± 0.05 V from that of the stack with no layer, for an unknown cause. So the zero of these shifts is unsure by about that much, and those from the blank were mostly more negative than the measured ones. This layer's mean shift is negative from the blank and positive from the stack with no layer, so the calculation doesn't show which way it moves a threshold.", "threshold_shift_of_all_cells_V": {"mean": -0.189, "standard_error": 0.071, "cells": 127, "mean_from_the_stack_with_no_layer": 0.075}, "r2SCAN": {"vacuum_step_hafnia_less_silica_eV": -0.823, "slab_gap_eV": 3.824, "highest_filled_state_shares": {"O": 0.95, "Si": 0.0, "Hf": 0.05, "Ta": 0.0, "B": 0.0}, "lowest_empty_state_shares": {"O": 0.37, "Si": 0.01, "Hf": 0.13, "Ta": 0.49, "B": 0.01}, "threshold_shift_V": -0.203, "largest_force_left_eV_per_angstrom": 0.061, "dopants": {"B": {"effective_coordination_number": 2.95, "oxygen_bond_angstrom": 1.369, "share_of_its_oxygens_on_Si": 0.5, "share_of_its_oxygens_on_Hf": 0.5}, "Ta": {"effective_coordination_number": 4.78, "oxygen_bond_angstrom": 1.918, "share_of_its_oxygens_on_Si": 0.31, "share_of_its_oxygens_on_Hf": 0.58}}, "Si_O_Si_bridges": 42, "oxygens_on_one_Si": 12, "O_O_bonds": 0}, "structure_from_the_learned_potentials": {"cell_angstrom": [10.5, 10.5, 29.0], "elements": "O Si O Si O O O O O O Si O Si O O O O Si O Si O O O Si O O Si O O O O Si Si Si O O Si O Si O O O O O O O Si Si Si O Si O Si Si O Si O O O O Si O Si Si O O O O O O Si O O Hf O O O O O O O Hf O O Hf O O Hf Hf Hf Hf O O O O O Hf O O O O O Hf O Hf Hf Hf O Hf O Hf Hf O O O Hf O Hf Hf O O O O Hf O O O O O O Hf O O Hf O O Hf O O Hf Hf O O O Ta O O O Ta B O O O O O O O Ta O Ta O Ta O B O O O Ta O O", "tags": "10001100010110110101101110011001111100011100111000100111100001000000010011211212221112221112221121211221212112211211211221221222211222112112221111111111111111111111111111", "positions_angstrom": [[1.311, 2.527, 10.446], [8.499, 0.38, 6.23], [6.005, 5.307, 7.822], [9.253, 5.872, 6.765], [6.267, 4.78, 15.311], [6.878, 3.558, 9.731], [2.183, 1.842, 8.01], [8.112, 10.235, 7.673], [0.698, 2.908, 6.09], [6.2, 9.034, 9.24], [9.8, 2.844, 6.937], [9.916, 6.157, 10.635], [0.95, 1.649, 9.116], [5.594, 0.103, 7.203], [2.455, 2.801, 12.713], [8.728, 4.594, 12.386], [1.512, 9.627, 7.679], [6.349, 7.932, 10.447], [10.091, 1.973, 8.274], [9.062, 7.149, 9.635], [2.528, 4.914, 14.28], [7.318, 10.379, 5.218], [6.839, 0.988, 9.585], [3.435, 3.892, 13.307], [7.389, 2.3, 12.086], [7.854, 5.862, 5.932], [1.434, 7.113, 5.916], [3.583, 8.56, 12.122], [2.78, 8.452, 9.634], [1.994, 0.681, 5.65], [9.397, 4.352, 7.303], [2.576, 7.812, 11.108], [8.922, 3.022, 12.078], [1.195, 2.07, 12.019], [1.097, 8.197, 11.673], [5.139, 6.847, 10.63], [5.011, 2.874, 6.015], [5.503, 6.865, 5.714], [4.252, 7.87, 5.722], [7.54, 6.912, 10.086], [2.739, 6.202, 10.949], [0.565, 0.219, 9.762], [9.069, 6.907, 8.028], [4.816, 9.271, 5.006], [9.505, 8.649, 9.988], [4.342, 4.706, 12.259], [5.338, 3.56, 15.684], [2.5, 8.381, 8.071], [2.096, 2.129, 6.406], [8.59, 2.023, 6.207], [4.223, 5.519, 10.829], [5.71, 4.23, 5.434], [5.738, 3.947, 8.698], [9.655, 5.916, 12.226], [6.7, 8.661, 11.864], [7.467, 2.216, 10.4], [8.942, 7.176, 12.987], [1.685, 7.072, 7.535], [0.053, 6.23, 5.797], [9.991, 10.393, 5.924], [1.025, 9.971, 6.149], [0.996, 6.35, 15.217], [6.66, 10.376, 8.385], [6.28, 5.552, 6.221], [3.852, 8.416, 7.189], [5.303, 1.534, 5.133], [3.381, 3.003, 5.981], [5.571, 2.79, 7.559], [1.128, 8.597, 5.321], [10.318, 2.59, 12.763], [5.718, 0.02, 5.58], [2.946, 6.941, 5.23], [6.298, 5.988, 17.878], [9.862, 0.822, 19.676], [6.457, 9.197, 22.174], [1.168, 7.759, 19.978], [1.185, 0.212, 20.351], [6.455, 3.951, 22.175], [8.721, 8.97, 15.261], [8.208, 3.624, 23.986], [8.207, 8.876, 23.987], [4.705, 5.065, 22.468], [6.756, 8.654, 17.206], [9.6, 2.749, 19.484], [7.635, 10.406, 16.499], [9.956, 9.199, 22.17], [1.214, 1.182, 23.933], [8.206, 10.314, 22.46], [9.893, 7.415, 16.096], [2.763, 5.719, 16.546], [6.591, 6.142, 19.822], [9.959, 1.224, 21.979], [4.708, 1.182, 23.933], [2.953, 3.952, 22.176], [6.082, 2.129, 15.862], [9.11, 1.186, 15.68], [4.707, 10.312, 22.461], [6.36, 3.428, 18.911], [1.204, 3.622, 23.994], [0.591, 5.56, 12.961], [9.218, 10.34, 17.888], [6.456, 6.475, 21.984], [2.956, 7.728, 23.565], [0.662, 5.043, 20.019], [2.956, 2.476, 23.56], [2.691, 9.46, 16.287], [9.956, 2.478, 23.561], [2.411, 7.612, 17.218], [4.394, 3.954, 18.916], [1.202, 8.876, 23.988], [1.206, 5.063, 22.468], [9.89, 6.779, 19.871], [1.877, 0.768, 15.804], [2.959, 1.229, 21.973], [8.33, 5.334, 20.339], [2.943, 7.657, 19.182], [4.702, 3.622, 23.989], [6.477, 9.159, 19.196], [3.053, 0.83, 19.796], [9.959, 3.948, 22.174], [8.199, 1.186, 23.931], [3.164, 5.67, 18.539], [1.212, 6.435, 23.937], [1.205, 10.315, 22.46], [6.572, 0.551, 18.189], [2.961, 6.478, 21.981], [2.955, 9.203, 22.178], [9.956, 6.474, 21.984], [8.208, 6.434, 23.939], [7.881, 7.839, 19.788], [6.412, 1.702, 19.855], [6.454, 1.225, 21.975], [4.707, 8.872, 23.987], [6.457, 7.726, 23.565], [4.887, 5.157, 20.396], [6.464, 7.753, 14.444], [9.956, 7.731, 23.563], [1.088, 4.375, 17.176], [5.053, 7.805, 19.561], [6.454, 2.477, 23.558], [8.208, 5.064, 22.466], [4.706, 6.432, 23.943], [2.444, 2.858, 19.211], [4.948, 10.42, 20.284], [0.134, 0.573, 16.516], [9.938, 6.887, 17.927], [4.447, 3.013, 14.308], [6.818, 10.454, 14.392], [7.788, 8.662, 13.466], [3.477, 9.294, 13.272], [0.647, 1.524, 18.065], [9.072, 2.526, 10.503], [8.278, 6.371, 15.824], [4.463, 4.42, 9.647], [3.031, 9.775, 18.444], [4.121, 0.053, 13.262], [4.431, 6.565, 15.917], [5.203, 0.843, 14.592], [4.514, 2.271, 20.04], [0.02, 9.697, 11.271], [1.201, 0.478, 12.229], [6.384, 6.592, 16.07], [9.107, 9.889, 12.48], [1.303, 5.63, 14.095], [4.563, 10.382, 15.96], [0.586, 9.198, 16.363], [8.008, 0.16, 20.308], [0.748, 3.604, 18.8], [2.887, 8.846, 14.392], [4.183, 3.924, 16.788]]}, "structure_after_r2SCAN": {"cell_angstrom": [10.5, 10.5, 29.0], "elements": "O Si O Si O O O O O O Si O Si O O O O Si O Si O O O Si O O Si O O O O Si Si Si O O Si O Si O O O O O O O Si Si Si O Si O Si Si O Si O O O O Si O Si Si O O O O O O Si O O Hf O O O O O O O Hf O O Hf O O Hf Hf Hf Hf O O O O O Hf O O O O O Hf O Hf Hf Hf O Hf O Hf Hf O O O Hf O Hf Hf O O O O Hf O O O O O O Hf O O Hf O O Hf O O Hf Hf O O O Ta O O O Ta B O O O O O O O Ta O Ta O Ta O B O O O Ta O O", "tags": "10001100010110110101101110011001111100011100111000100111100001000000010011211212221112221112221121211221212112211211211221221222211222112112221111111111111111111111111111", "positions_angstrom": [[1.34, 2.556, 10.421], [8.499, 0.38, 6.23], [6.005, 5.307, 7.822], [9.253, 5.872, 6.765], [6.638, 4.784, 15.001], [6.818, 3.543, 9.79], [2.183, 1.842, 8.01], [8.112, 10.235, 7.673], [0.698, 2.908, 6.09], [6.252, 8.998, 9.19], [9.8, 2.844, 6.937], [10.055, 6.024, 10.546], [0.96, 1.676, 9.104], [5.594, 0.103, 7.203], [2.587, 2.774, 12.64], [8.844, 4.555, 12.371], [1.512, 9.627, 7.679], [6.462, 7.916, 10.4], [10.091, 1.973, 8.274], [9.205, 7.091, 9.629], [2.761, 4.894, 14.126], [7.318, 10.379, 5.218], [6.84, 0.98, 9.595], [3.623, 3.84, 13.176], [7.45, 2.261, 12.11], [7.854, 5.862, 5.932], [1.434, 7.113, 5.916], [3.856, 8.623, 11.912], [2.766, 8.456, 9.624], [1.994, 0.681, 5.65], [9.397, 4.352, 7.303], [2.717, 7.827, 11.109], [9.0, 2.978, 12.059], [1.306, 2.048, 11.978], [1.292, 8.189, 11.786], [5.276, 6.798, 10.532], [5.011, 2.874, 6.015], [5.503, 6.865, 5.714], [4.252, 7.87, 5.722], [7.691, 6.92, 10.119], [2.865, 6.219, 10.962], [0.622, 0.238, 9.732], [9.069, 6.907, 8.028], [4.816, 9.271, 5.006], [9.785, 8.544, 9.946], [4.523, 4.652, 12.126], [5.697, 3.579, 15.408], [2.5, 8.381, 8.071], [2.096, 2.129, 6.406], [8.59, 2.023, 6.207], [4.319, 5.516, 10.754], [5.71, 4.23, 5.434], [5.738, 3.947, 8.698], [9.819, 5.839, 12.15], [6.839, 8.691, 11.773], [7.471, 2.207, 10.416], [9.165, 7.18, 12.812], [1.685, 7.072, 7.535], [0.053, 6.23, 5.797], [9.991, 10.393, 5.924], [1.025, 9.971, 6.149], [1.32, 6.435, 14.991], [6.66, 10.376, 8.385], [6.28, 5.552, 6.221], [3.852, 8.416, 7.189], [5.303, 1.534, 5.133], [3.381, 3.003, 5.981], [5.571, 2.79, 7.559], [1.128, 8.597, 5.321], [10.402, 2.508, 12.703], [5.718, 0.02, 5.58], [2.946, 6.941, 5.23], [6.619, 5.972, 17.618], [10.338, 0.847, 19.389], [6.95, 9.231, 21.872], [1.637, 7.79, 19.702], [1.67, 0.252, 20.049], [6.948, 3.985, 21.873], [9.068, 9.007, 15.02], [8.7, 3.658, 23.684], [8.7, 8.91, 23.685], [5.198, 5.099, 22.167], [7.175, 8.699, 16.978], [10.045, 2.772, 19.214], [8.02, 10.463, 16.242], [10.449, 9.233, 21.868], [1.706, 1.216, 23.632], [8.698, 10.348, 22.158], [10.236, 7.476, 15.845], [3.116, 5.778, 16.312], [7.067, 6.186, 19.545], [10.452, 1.258, 21.677], [5.2, 1.216, 23.631], [3.446, 3.986, 21.874], [6.492, 2.178, 15.547], [9.498, 1.218, 15.38], [5.2, 10.346, 22.159], [6.833, 3.482, 18.607], [1.697, 3.656, 23.692], [0.749, 5.444, 12.865], [9.638, 10.379, 17.592], [6.949, 6.509, 21.682], [3.448, 7.762, 23.263], [1.142, 5.063, 19.735], [3.448, 2.51, 23.259], [3.092, 9.525, 16.071], [10.449, 2.512, 23.26], [2.848, 7.666, 16.975], [4.862, 4.012, 18.633], [1.694, 8.91, 23.686], [1.699, 5.097, 22.166], [10.362, 6.806, 19.591], [2.276, 0.816, 15.531], [3.451, 1.263, 21.671], [8.809, 5.367, 20.041], [3.42, 7.688, 18.932], [5.195, 3.656, 23.687], [6.947, 9.214, 18.955], [3.539, 0.886, 19.515], [10.452, 3.982, 21.873], [8.692, 1.22, 23.629], [3.589, 5.709, 18.284], [1.705, 6.469, 23.635], [1.698, 10.349, 22.158], [7.009, 0.616, 17.923], [3.454, 6.512, 21.679], [3.447, 9.237, 21.877], [10.448, 6.508, 21.682], [8.701, 6.468, 23.637], [8.363, 7.866, 19.493], [6.898, 1.773, 19.573], [6.947, 1.259, 21.673], [5.2, 8.906, 23.685], [6.95, 7.76, 23.264], [5.364, 5.201, 20.11], [6.721, 7.816, 14.303], [10.449, 7.765, 23.261], [1.478, 4.394, 16.894], [5.537, 7.846, 19.315], [6.947, 2.511, 23.257], [8.701, 5.098, 22.164], [5.199, 6.466, 23.641], [2.898, 2.879, 18.905], [5.427, 10.469, 20.005], [0.524, 0.61, 16.221], [10.381, 6.907, 17.648], [4.717, 3.008, 14.107], [7.177, 10.464, 14.155], [8.025, 8.687, 13.307], [3.835, 9.363, 13.063], [1.067, 1.555, 17.774], [9.069, 2.547, 10.464], [8.639, 6.39, 15.574], [4.417, 4.423, 9.555], [3.517, 9.816, 18.184], [4.469, 0.118, 12.998], [4.795, 6.517, 15.628], [5.577, 0.895, 14.312], [4.997, 2.328, 19.739], [0.215, 9.666, 11.224], [1.402, 0.457, 12.167], [6.739, 6.56, 15.826], [9.258, 9.975, 12.305], [1.539, 5.604, 13.938], [4.956, 10.465, 15.706], [0.988, 9.234, 16.1], [8.486, 0.184, 20.012], [1.192, 3.62, 18.521], [3.306, 8.892, 14.197], [4.577, 3.93, 16.534]]}, "run_times": ["melt and quench of 2 cells with the learned potential PET-MAD, 64 runs (170 atoms): 2,229 to 7,857 s each on 4 vCPUs (AMD EPYC, Intel Xeon).", "r²SCAN relaxation, 128 runs (170 atoms): 117 to 1,176 s each on 16 vCPUs (AMD EPYC, Intel Xeon).", "HSE06 single point, 4 runs (170 atoms): 427 to 1,407 s each on 16 vCPUs (AMD EPYC, Intel Xeon)."]}